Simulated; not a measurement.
{"formula": "NaVO3", "space_group": "C2/c", "property": "relaxed structure and ground state", "method": {"name": "PBEsol", "program": "VASP 6.6.1", "in_general": "The crystal is relaxed with density functional theory in VASP, a plane-wave PAW code, using PBEsol, a GGA functional, with spin. DFT starts from a learned potential's guess (PET-MAD or PET-OMat) where that lies near the starting structure, and from the starting structure too where the guess goes far. A few collinear magnetic orders are tried wherever a moment survives, and the relaxation keeps the starting symmetry unless such an order lowers it. All this is at 0 K, for perfectly ordered crystals, without zero-point energy, spin–orbit coupling, a Hubbard U or long-range dispersion forces. VASP gives the energies, forces and stresses, and our own optimiser moves the atoms and the cell, with the stress corrected for the finite cutoff.", "caveats": ["It was published in Cc, but has C2/c within 0.1 Å."]}, "values": {"volume_Å3_per_atom": 14.12, "density_g_per_cm3": 2.87, "formation_energy_eV_per_atom": -2.339, "band_gap_eV": 3.25, "least_direct_gap_eV": 3.28, "magnetic_order": "none"}, "structure": {"cell": {"a": 10.647, "b": 9.568, "c": 5.895, "beta": 109.82}, "sites": [["Na", "4e", 0, 0.0897, 0.25], ["Na", "4e", 0, 0.719, 0.25], ["V", "8f", 0.2073, 0.4119, 0.2292], ["O", "8f", 0.128, 0.099, 0.6685], ["O", "8f", 0.142, 0.2552, 0.1751], ["O", "8f", 0.1486, 0.4997, 0.4443]], "relaxed_in": "PBEsol", "starting_structure": "a measured one from the Crystallography Open Database", "before_relaxation": {"space_group": "Cc", "cell": {"a": 10.494, "b": 9.434, "c": 5.863, "beta": 108.8}, "sites": [["Na", "4a", 0, 0.088, 0], ["Na", "4a", 0, 0.295, 0.5], ["V", "4a", 0.2076, 0.4102, 0.9887], ["V", "4a", 0.2925, 0.0897, 0.5109], ["O", "4a", 0.127, 0.099, 0.414], ["O", "4a", 0.143, 0.252, 0.933], ["O", "4a", 0.147, 0.494, 0.213], ["O", "4a", 0.352, 0.008, 0.292], ["O", "4a", 0.356, 0.247, 0.574], ["O", "4a", 0.373, 0.399, 0.085]]}}, "measured": ["Measured at an unlisted temperature, in space group Cc: a = 10.494 Å, b = 9.434 Å, c = 5.863 Å and β = 108.80° (Ferroelectrics 9, 49, 1975; COD 1536810). The relaxed volume is 2.8% larger. The relaxed crystal is more symmetric than the measured one: its cell's shape differs by strains of up to 1.3%, and its atoms are displaced by up to 0.13 Å."], "notes_on_the_results": {"notes": ["Relaxed NaVO₃: space group C2/c, 20 atoms in the primitive cell, 14.12 Å³ per atom, 2.87 g/cm³", "The crystal began in space group Cc with 20 atoms in the primitive cell, and ended within 0.03 Å of this higher symmetry.", "Neighbours: Na1 has 6 O (2 at 2.33, 2 at 2.38 and 2 at 2.41 Å) [NaO₆ octahedron, angles 83 to 94°]. Na2 has 6 O (2 at 2.36, 2 at 2.46 and 2 at 2.64 Å). V has 4 O at 1.64 to 1.80 Å [VO₄ tetrahedron, angles 105 to 111°]. O1 has 1 V at 1.65 Å and 3 Na (1 at 2.36, 1 at 2.38 and 1 at 2.41 Å). O2 has 1 V at 1.64 Å and 2 Na at 2.33 and 2.46 Å. O3 has 2 V at 1.79 and 1.80 Å (142° apart) and 1 Na at 2.64 Å. The shortest Na–V distance is 3.19 Å, V–V 3.40 Å and Na–Na 3.41 Å.", "DFT ends in this structure both from the starting structure and from a learned potential's guess.", "Formation energy: −2.339 eV per atom, from bcc Na (space group Im-3m), bcc V (space group Im-3m) and O₂ molecules.", "Magnetism: no moments survive from a start with parallel spins.", "Band gap (PBEsol): 3.25 eV, indirect, from Γ to the zone-boundary point k = (1, 0, 0). The least direct gap is 3.28 eV, at a point near k = (0.16, 0, −0.23). Here k is in the reciprocal axes of the conventional cell."]}, "run_times": {"this_calculation": ["VASP, PBEsol single point, 2 runs (20 atoms, 18 k-points, spin-polarised, light settings): 33 to 41 s each on 32 vCPUs (AMD EPYC).", "The learned potential PET-OMat, finite-difference Hessian to precondition DFT's relaxation, 3 runs (20 atoms): 11 to 13 s each on 4 vCPUs (AMD EPYC), summing to 36 s.", "VASP, PBEsol relaxation, 3 runs (20 atoms): from 2.1 min (18 k-points, 7 steps) to 5.0 min (75 k-points, 3 steps) on 32 vCPUs, summing to 9.4 min.", "VASP, PBEsol single point with band energies (20 atoms, 36 k-points, bands at 123 k-points): 6.5 min on 32 vCPUs (AMD EPYC).", "Together these used 9.1 vCPU-hours."]}}